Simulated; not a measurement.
{"formula": "Cu2PtSi", "space_group": "Immm", "property": "Bader charges", "method": {"name": "r²SCAN, with Bader's analysis of the density", "program": "our DFT code", "known_error": "In our tests on over 100 crystals, our DFT code's and VASP's mean charges of an element differed by 0.01 e in the median, and by about 0.3 e at most, in perchlorates, where our DFT code's match a calculation with all the electrons."}, "notes": ["A Bader charge is not an oxidation state: in a salt it's usually smaller, and in an alloy it also counts how the atoms share the space.", "Our own script averages the atoms' charges, and gives any maximum of the density on a bond between two like atoms of a non-metal or metalloid to those atoms.", "Electrons between the atoms, as in an electride, count as an atom's unless the density has a maximum there.", "The values leave out spin–orbit coupling."], "values": {"mean_charges_e": {"Cu": 0.17, "Pt": -1.08, "Si": 0.74}, "mean_basin_volumes_Å3": {"Cu": 10.7, "Pt": 18.2, "Si": 11.0}}, "structure": {"cell": {"a": 3.38, "b": 3.727, "c": 8.046}, "sites": [["Cu", "4i", 0, 0, 0.2605], ["Pt", "2b", 0, 0.5, 0.5], ["Si", "2d", 0.5, 0, 0.5]], "relaxed_in": "r²SCAN", "starting_structure": "a calculated one from the Alexandria database"}, "ground_state": {"method": "r²SCAN", "program": "our DFT code", "energy_above_hull_meV_per_atom": 80, "magnetic_order": "none"}, "run_times": {"this_property": ["Our DFT code, r²SCAN single point with Bader charges (4 atoms, 4,320 k-points): 52 s on 4 vCPUs (AMD EPYC)."]}}